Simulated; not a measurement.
{"formula": "RbBe2(BO3)F2", "space_group": "R-3c", "property": "vacancy", "of": {"defect": "Be vacancy", "charge": 0}, "method": {"name": "r²SCAN supercell, relaxed in a fixed cell", "program": "dft", "known_error": "In 25 pure metals the vacancy's energy was 0.3 eV from the measured one on average and up to 1.1 eV off, and five vacancies other than O's in compounds with a gap were 0.2 to 1.1 eV too low; no alloy or metallic compound was checked, and of magnetic compounds only two oxides, whose O vacancies were 0.3 and 0.9 eV too high."}, "notes": ["It is in a supercell of 126 atoms that repeats every 11.8 Å.", "In the compound the chemical potential of Be is at most its element's, and wherever it is lower, the vacancy costs less by as much.", "Only the neutral defect was calculated, though in a crystal with a gap a charged one may cost less.", "The remaining notes are on the crystal's structure and ground state.", "The gap in r²SCAN is typically 20 to 30% too narrow, by our tests."], "caution": "Some of these results are doubtful; see the notes after them.", "structure": {"cell": {"a": 4.442, "c": 39.535}, "sites": [["Rb", "6b", 0, 0, 0], ["Be", "12c", 0, 0, 0.0976], ["B", "6a", 0, 0, 0.25], ["O", "18e", 0.3087, 0, 0.25], ["F", "12c", 0, 0, 0.1362]], "relaxed_in": "r²SCAN", "starting_structure": "a calculated one from the Open Quantum Materials Database"}, "values": {"formation_energy_with_its_atom_put_in_its_element_eV": 9.87, "the_same_with_no_atom_moved_eV": 11.43, "element_as": "hcp Be (space group P6_3/mmc)", "change_of_net_moment_muB": 2.0}, "ground_state": {"method": "r²SCAN", "program": "dft", "energy_above_hull_meV_per_atom": 0, "magnetic_order": "none"}, "notes_on_the_results": {"notes": ["Those differ slightly, which adds to the error of any difference between the runs, and can by itself fail a check.", "Relaxing moves the nearest atoms: 1 F by 0.81 Å outwards; 3 O by between 0.02 Å inwards and 0.39 Å outwards. That counts only the distance from the site, and the whole move is up to 2.07 Å. The distances that shorten by 0.4 Å or more, to under 3.6 Å, are 1 B–F from 3.31 to 1.43 Å, 1 O–Rb from 3.64 to 3.14 Å, 1 F–Rb from 5.27 to 3.38 Å, 1 F–O from 3.58 to 2.35 Å, 1 F–O from 4.35 to 2.37 Å, 1 Be–F from 4.70 to 2.97 Å and 6 more, which may include new bonds.", "The crystal's gap in r²SCAN is 6.74 eV, and the vacancy leaves 2.0 electrons in it, about 0.4 eV above the valence band, and 1.0 empty states in it, about 0.9 eV above the valence band, and 1.0 empty states in it, about 2.0 eV above the valence band. Further filled levels lie up to about 0.2 eV above the valence band.", "Many real oxides, nitrides and halides trap a hole on one or two anions beside a cation's vacancy, and a functional without exact exchange tends to spread it. So such a vacancy's empty levels may lie much deeper in the gap, and nothing here shows that it is a shallow acceptor.", "A learned potential (PET-OMat) gave DFT its first guess. It also pushed the atoms around this vacancy to look for other minima, and the lowest that it reached in that way led DFT to a higher form. From the undistorted crystal, DFT reached the same energy. Two further starting structures for DFT had a new bond between two of the vacancy's anions. Those gave no clearly lower form. Also relaxed: the same site from a pushed guess, 0.81 eV higher (its largest move is F's 2.45 Å, its shortest new contact is B–F at 1.48 Å and its highest filled level lies about 0.7 eV above the valence band); the same site from a starting structure with bonded anions, 0.83 eV higher (its largest move is F's 0.83 Å, its shortest new contact is F–O at 1.43 Å and its highest filled level lies about 1.1 eV above the valence band); the same site from a starting structure with bonded anions, 2.28 eV higher (its largest move is O's 0.82 Å, its shortest new contact is O–O at 1.52 Å and its highest filled level lies about 1.5 eV above the valence band)."]}, "run_times": {"this_property": ["The learned potential PET-OMat, relaxations of a supercell with a vacancy (125 atoms, 1 defect position): 2.9 min on 16 vCPUs (Intel Xeon).", "r²SCAN relaxation in a fixed cell, 9 runs (4 k-points): from 46 s (125 atoms, 8 steps) to 4.1 min (125 atoms, spin-polarised, 21 steps) on 16 vCPUs, summing to 16 min.", "r²SCAN single point, 16 runs (125 atoms, spin-polarised): from 29 s to 2.4 min (both of those: 4 k-points) on 16 vCPUs, summing to 16 min.", "r²SCAN single point, 2 runs (18 atoms): 12 s (28 k-points) and 27 s (84 k-points) on 4 vCPUs (Intel Xeon).", "r²SCAN single point, 2 runs (125 atoms, 4 k-points, spin-polarised): 2.6 to 3.5 min each on 16 vCPUs.", "Together these used 11 vCPU-hours.", "Its runs, timed or not, include those on the perfect crystal, but not any shared ones behind its element's energy."]}}